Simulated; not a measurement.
{"material": "amorphous SiO₂/largely crystalline HfO₂ with an oxide layer of 75% Al and 25% P", "family": "dipole layers between amorphous silica and largely crystalline hafnia", "design": {"dopant": "Al", "codopant": "P", "share": 25}, "added_cations_1e14_per_cm2": {"Al": 5.44, "P": 1.81}, "method": "Learned potentials made this structure. NEP89 quenched the two films, and PET-MAD relaxed them, and then, with every mass set to 25 u, melted the middle of the stack at 5000 K, held it at 3200 K for 4.5 ps, cooled it to 1400 K in 9 ps and then to 100 K, and relaxed it. r²SCAN at 500 eV (PAW, Γ point, dipole correction) then relaxed it for up to 12 steps, towards 0.12 eV/Å. Atoms tagged 0 stayed where the potentials put them, and those tagged 2 moved as one body. The undoped stacks' and crystalline oxides' values were calculated beforehand in the DFT code, with the same PAW files. A threshold shift is the vacuum step of a blank, which is the same stack with a layer of HfO₂, less this stack's. In trials with P alone, no chain of bonds joined the silica to the hafnia in 3 of 16 cells. The shift of such a cell is that of two separate faces with the oxide between them, and not of a bonded gate stack.", "check_against_measurements": "This method missed its check: for six elements, differences between mean shifts were 0.32 V off, where 0.25 was allowed and predicting no change gives 0.44. That supports a large change's direction, and not its size. The other quantities are unchecked. Measured with Al alone, in other stacks: +40 mV for each 10¹⁴/cm² (Suarez-Segovia et al., IEEE Electron Device Letters), and +0.12 V for 0.56 nm of its oxide (Zheng et al., IEEE Transactions on Electron Devices, 2022). No measured shift was compared for P.", "limits": "There is no silicon channel, gate metal or fixed charge, and the layer was put at the interface by hand. The potentials have no explicit long-range electrostatics. PET-MAD's energies favour large dipoles more than r²SCAN's do, so it probably exaggerates differences between layers. The slab's free faces can set its gap. The melt's height is fixed by an assumed volume for each oxide, which the added thickness mostly repeats.", "note": "This is one small glass. Its step scatters from glass to glass by 0.6 to 1.2 V, depending on the layer, so only the mean of many is a prediction. A state's shares are as the DFT code divides it among the atoms, and another division would give other shares.", "zero_of_the_shifts": "The blank only adds HfO₂ to HfO₂, which should shift nothing, yet its vacuum step lies 0.26 ± 0.05 V from that of the stack with no layer, for an unknown cause. So the zero of these shifts is unsure by about that much, and those from the blank were mostly more negative than the measured ones.", "threshold_shift_of_all_cells_V": {"mean": 0.041, "standard_error": 0.094, "cells": 127, "mean_from_the_stack_with_no_layer": 0.302}, "r2SCAN": {"vacuum_step_hafnia_less_silica_eV": -0.825, "slab_gap_eV": 4.385, "highest_filled_state_shares": {"Si": 0.0, "O": 0.95, "Hf": 0.05, "P": 0.0, "Al": 0.0}, "lowest_empty_state_shares": {"Si": 0.0, "O": 0.41, "Hf": 0.58, "P": 0.0, "Al": 0.01}, "threshold_shift_V": -0.718, "largest_force_left_eV_per_angstrom": 0.382, "dopants": {"Al": {"effective_coordination_number": 4.23, "oxygen_bond_angstrom": 1.809, "share_of_its_oxygens_on_Si": 0.21, "share_of_its_oxygens_on_Hf": 0.67}, "P": {"effective_coordination_number": 3.97, "oxygen_bond_angstrom": 1.534, "share_of_its_oxygens_on_Si": 0.0, "share_of_its_oxygens_on_Hf": 0.62}}, "Si_O_Si_bridges": 46, "oxygens_on_one_Si": 4, "O_O_bonds": 0}, "structure_from_the_learned_potentials": {"cell_angstrom": [10.5, 10.5, 29.0], "elements": "Si O Si Si Si O O O O Si O O Si O O O O O Si O O Si O O Si Si O Si O Si O O O O Si O O Si O Si O O O Si Si O Si Si Si O Si O O O Si O O O O O O O O Si O O O O O Si O O Hf O Hf O O O O O O Hf O O O Hf Hf O Hf O O Hf Hf Hf O O Hf O Hf O O Hf Hf Hf O Hf O O O Hf O O Hf Hf Hf O O O O O O Hf O O Hf O O O O O O O O O O Hf O O Hf Hf O O O O O P O O O O Al O O Al O O Al O P O O O Al O Al Al", "tags": "0000100111000100000111001101100111011011100001101100001110011011110010002212121222122121222221112111211221222211221221211221112222211111121111111111111111111111111111", "positions_angstrom": [[8.664, 9.329, 6.328], [10.185, 8.838, 6.267], [7.684, 6.596, 6.181], [7.259, 2.282, 8.607], [7.417, 8.128, 11.893], [2.057, 10.131, 6.249], [5.978, 1.662, 7.813], [2.25, 5.924, 11.132], [4.395, 7.212, 11.96], [2.83, 2.393, 9.131], [9.453, 3.037, 5.334], [3.985, 9.291, 7.724], [4.941, 5.082, 6.354], [9.956, 10.093, 9.757], [10.035, 4.465, 7.583], [1.264, 8.725, 8.312], [8.048, 9.364, 7.848], [1.68, 3.224, 8.38], [7.469, 8.053, 8.647], [3.367, 9.52, 12.759], [3.554, 7.282, 9.4], [1.831, 9.955, 12.365], [6.226, 5.941, 5.838], [8.746, 0.332, 5.717], [5.259, 4.331, 9.246], [3.684, 6.373, 10.699], [8.416, 2.32, 7.491], [9.311, 0.88, 10.539], [4.239, 3.128, 9.21], [5.539, 1.998, 6.267], [4.389, 0.881, 5.997], [0.063, 5.899, 12.534], [0.178, 7.548, 10.411], [7.946, 1.416, 9.824], [3.386, 0.126, 7.038], [2.501, 2.115, 10.655], [0.28, 4.973, 9.948], [2.026, 5.938, 6.201], [9.012, 0.437, 12.078], [4.607, 8.914, 11.923], [6.759, 3.717, 9.231], [6.88, 1.986, 5.344], [7.811, 8.13, 5.58], [4.512, 8.522, 9.025], [0.859, 4.606, 8.497], [10.426, 2.038, 10.723], [1.258, 2.24, 11.667], [1.22, 8.806, 6.691], [0.608, 6.112, 11.06], [4.869, 5.238, 10.584], [9.922, 4.499, 5.954], [8.8, 5.603, 5.559], [1.813, 5.718, 7.802], [5.887, 7.891, 8.506], [9.495, 9.87, 13.217], [1.273, 3.534, 12.529], [6.135, 9.094, 12.378], [4.932, 5.23, 7.957], [3.539, 5.602, 5.736], [1.772, 9.556, 10.789], [1.559, 1.002, 12.676], [0.9, 5.006, 5.438], [4.599, 9.403, 10.375], [0.638, 8.971, 9.783], [7.741, 8.236, 10.266], [8.599, 8.576, 12.9], [4.967, 3.49, 6.043], [1.839, 7.519, 5.948], [0.537, 9.321, 13.137], [8.409, 1.913, 5.92], [7.998, 6.759, 7.795], [3.024, 1.074, 8.282], [6.29, 5.133, 22.14], [7.402, 3.383, 21.85], [4.716, 3.314, 19.492], [10.123, 10.38, 21.652], [9.134, 0.242, 14.606], [7.732, 1.634, 23.664], [0.544, 0.141, 17.791], [4.923, 1.63, 23.616], [10.122, 3.376, 21.648], [3.626, 10.38, 23.239], [3.228, 4.097, 18.502], [2.154, 10.379, 21.847], [7.403, 10.385, 21.85], [4.858, 10.451, 19.568], [1.038, 1.63, 22.129], [6.113, 4.782, 19.742], [1.04, 8.63, 22.132], [2.482, 8.631, 23.662], [2.481, 1.633, 23.655], [8.878, 3.38, 23.237], [1.04, 5.129, 22.13], [10.233, 3.245, 19.476], [3.57, 1.54, 19.509], [5.875, 0.312, 17.798], [6.291, 8.634, 22.138], [5.524, 7.98, 17.36], [9.988, 7.011, 19.607], [8.05, 6.471, 18.857], [4.874, 10.383, 21.656], [3.979, 8.854, 16.686], [9.482, 4.277, 16.231], [8.877, 10.382, 23.239], [7.734, 5.131, 23.666], [2.392, 3.79, 16.741], [10.176, 1.631, 23.608], [4.924, 5.132, 23.615], [2.152, 6.88, 21.848], [6.288, 1.633, 22.139], [7.286, 4.951, 16.549], [8.518, 3.71, 18.376], [3.626, 6.879, 23.24], [3.624, 3.38, 23.239], [9.962, 10.237, 19.548], [10.121, 6.879, 21.648], [4.924, 8.63, 23.612], [6.054, 8.854, 19.945], [2.481, 5.13, 23.661], [6.475, 1.903, 15.235], [6.155, 1.593, 20.01], [8.88, 6.88, 23.24], [7.734, 8.636, 23.665], [0.972, 1.569, 19.857], [4.758, 1.524, 16.411], [5.871, 2.889, 17.784], [4.873, 6.88, 21.655], [10.176, 5.128, 23.605], [4.873, 3.38, 21.656], [2.153, 3.382, 21.843], [10.176, 8.625, 23.608], [2.539, 5.75, 13.84], [8.484, 3.447, 14.711], [8.746, 8.644, 19.835], [8.918, 1.555, 19.688], [7.264, 8.33, 18.362], [0.334, 5.136, 19.969], [7.402, 6.884, 21.855], [7.504, 1.621, 18.284], [6.17, 3.982, 15.114], [2.744, 1.773, 17.002], [0.756, 8.63, 20.01], [8.448, 10.13, 17.891], [3.247, 9.834, 18.327], [8.929, 1.688, 16.628], [3.413, 6.309, 14.943], [3.145, 5.663, 16.295], [0.496, 3.606, 17.62], [6.058, 4.253, 13.223], [9.766, 6.228, 15.532], [2.14, 0.887, 18.479], [8.181, 7.833, 16.567], [4.384, 10.327, 15.54], [5.633, 5.86, 12.801], [7.03, 6.631, 12.226], [3.165, 7.804, 15.164], [7.225, 4.97, 18.372], [10.448, 7.198, 17.653], [9.66, 7.524, 16.354], [4.268, 3.35, 15.597], [0.788, 4.139, 15.213], [4.911, 6.095, 14.506], [9.721, 10.445, 16.553], [10.278, 8.83, 15.823], [1.015, 4.85, 13.588], [8.22, 1.743, 15.003]]}, "structure_after_r2SCAN": {"cell_angstrom": [10.5, 10.5, 29.0], "elements": "Si O Si Si Si O O O O Si O O Si O O O O O Si O O Si O O Si Si O Si O Si O O O O Si O O Si O Si O O O Si Si O Si Si Si O Si O O O Si O O O O O O O O Si O O O O O Si O O Hf O Hf O O O O O O Hf O O O Hf Hf O Hf O O Hf Hf Hf O O Hf O Hf O O Hf Hf Hf O Hf O O O Hf O O Hf Hf Hf O O O O O O Hf O O Hf O O O O O O O O O O Hf O O Hf Hf O O O O O P O O O O Al O O Al O O Al O P O O O Al O Al Al", "tags": "0000100111000100000111001101100111011011100001101100001110011011110010002212121222122121222221112111211221222211221221211221112222211111121111111111111111111111111111", "positions_angstrom": [[8.664, 9.329, 6.328], [10.185, 8.838, 6.267], [7.684, 6.596, 6.181], [7.259, 2.282, 8.607], [7.404, 7.941, 11.822], [2.057, 10.131, 6.249], [5.978, 1.662, 7.813], [2.305, 5.713, 10.974], [4.235, 7.317, 11.918], [2.797, 2.381, 9.164], [9.453, 3.037, 5.334], [3.985, 9.291, 7.724], [4.941, 5.082, 6.354], [9.916, 9.994, 9.738], [10.035, 4.465, 7.583], [1.264, 8.725, 8.312], [8.048, 9.364, 7.848], [1.68, 3.224, 8.38], [7.469, 8.053, 8.647], [3.454, 9.677, 12.69], [3.588, 7.252, 9.383], [1.91, 9.98, 12.257], [6.226, 5.941, 5.838], [8.746, 0.332, 5.717], [5.249, 4.314, 9.239], [3.691, 6.388, 10.72], [8.416, 2.32, 7.491], [9.242, 0.757, 10.522], [4.207, 3.134, 9.277], [5.539, 1.998, 6.267], [4.389, 0.881, 5.997], [0.152, 5.964, 12.496], [0.324, 7.533, 10.408], [7.89, 1.344, 9.81], [3.386, 0.126, 7.038], [2.393, 2.165, 10.685], [0.216, 4.969, 9.919], [2.026, 5.938, 6.201], [9.013, 0.208, 12.064], [4.646, 8.913, 11.896], [6.753, 3.713, 9.231], [6.88, 1.986, 5.344], [7.811, 8.13, 5.58], [4.512, 8.522, 9.025], [0.859, 4.606, 8.497], [10.334, 1.92, 10.675], [1.103, 2.215, 11.667], [1.22, 8.806, 6.691], [0.682, 6.064, 11.028], [4.938, 5.216, 10.655], [9.922, 4.499, 5.954], [8.8, 5.603, 5.559], [1.813, 5.718, 7.802], [5.887, 7.891, 8.506], [9.621, 9.511, 13.019], [0.873, 3.49, 12.504], [6.197, 8.96, 12.34], [4.932, 5.23, 7.957], [3.539, 5.602, 5.736], [1.845, 9.669, 10.665], [1.455, 0.966, 12.67], [0.9, 5.006, 5.438], [4.663, 9.431, 10.346], [0.677, 8.966, 9.776], [7.78, 8.167, 10.237], [8.683, 8.251, 12.76], [4.967, 3.49, 6.043], [1.839, 7.519, 5.948], [0.686, 9.105, 12.906], [8.409, 1.913, 5.92], [7.998, 6.759, 7.795], [3.024, 1.074, 8.282], [6.616, 4.42, 21.83], [7.728, 2.67, 21.54], [5.016, 2.66, 19.204], [10.449, 9.667, 21.342], [9.385, -0.321, 14.518], [8.058, 0.921, 23.354], [0.87, -0.473, 17.452], [5.25, 0.917, 23.306], [10.448, 2.663, 21.338], [3.952, 9.667, 22.929], [3.57, 3.513, 18.222], [2.48, 9.666, 21.537], [7.73, 9.672, 21.54], [5.175, 9.775, 19.26], [1.364, 0.917, 21.819], [6.433, 4.107, 19.496], [1.366, 7.917, 21.822], [2.808, 7.918, 23.352], [2.807, 0.92, 23.345], [9.204, 2.667, 22.927], [1.366, 4.416, 21.82], [10.561, 2.54, 19.223], [3.901, 0.89, 19.173], [6.191, -0.343, 17.495], [6.617, 7.921, 21.828], [5.872, 7.319, 17.028], [10.334, 6.304, 19.281], [8.345, 5.828, 18.603], [5.2, 9.67, 21.346], [4.365, 8.258, 16.37], [9.795, 3.51, 16.116], [9.203, 9.669, 22.929], [8.06, 4.418, 23.356], [2.722, 3.214, 16.462], [10.502, 0.918, 23.298], [5.25, 4.419, 23.304], [2.478, 6.167, 21.538], [6.614, 0.92, 21.829], [7.618, 4.28, 16.328], [8.847, 3.095, 18.213], [3.952, 6.166, 22.93], [3.95, 2.667, 22.929], [10.322, 9.559, 19.235], [10.447, 6.166, 21.338], [5.25, 7.917, 23.302], [6.396, 8.19, 19.614], [2.807, 4.417, 23.35], [6.78, 1.366, 14.917], [6.472, 0.894, 19.72], [9.206, 6.168, 22.93], [8.06, 7.924, 23.355], [1.313, 0.833, 19.573], [5.09, 0.946, 16.115], [6.182, 2.224, 17.523], [5.199, 6.168, 21.345], [10.502, 4.415, 23.295], [5.199, 2.667, 21.346], [2.479, 2.669, 21.533], [10.502, 7.912, 23.298], [2.542, 5.345, 13.644], [8.85, 2.889, 14.452], [9.118, 7.981, 19.454], [9.247, 0.84, 19.403], [7.596, 7.671, 18.031], [0.688, 4.442, 19.675], [7.728, 6.171, 21.545], [7.809, 0.952, 18.035], [6.512, 3.429, 14.805], [3.083, 1.175, 16.678], [1.096, 7.905, 19.65], [8.764, 9.505, 17.525], [3.562, 9.198, 17.994], [9.219, 1.243, 16.41], [3.59, 5.774, 14.62], [3.443, 5.118, 15.986], [0.87, 2.807, 17.422], [6.545, 3.73, 12.898], [10.068, 5.584, 14.994], [2.472, 0.26, 18.138], [8.497, 7.081, 16.233], [4.804, 9.733, 15.239], [5.871, 5.224, 12.433], [6.974, 6.445, 12.044], [3.512, 7.287, 14.84], [7.539, 4.328, 18.144], [10.672, 6.18, 17.239], [9.961, 6.772, 15.981], [4.62, 2.798, 15.322], [1.076, 3.654, 15.144], [4.996, 5.414, 14.013], [10.051, 9.772, 16.259], [10.621, 8.111, 15.621], [0.818, 4.786, 13.663], [8.517, 1.22, 14.772]]}, "run_times": ["melt and quench of 2 cells with the learned potential PET-MAD, 64 runs (166 atoms): 2,057 to 5,194 s each on 4 vCPUs (AMD EPYC, Intel Xeon).", "r²SCAN relaxation, 127 runs (166 atoms): 99 to 726 s each on 16 vCPUs (AMD EPYC, Intel Xeon).", "HSE06 single point, 4 runs (166 atoms): 439 to 823 s each on 16 vCPUs (AMD EPYC, Intel Xeon)."]}